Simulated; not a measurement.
{"subject": "Segregation of Zn in place of Si to the (110) twin boundary of NiSi (MnP type)", "series": ["Guests in place of Si at the (110) twin boundary of NiSi (MnP type), in which the guest changes", "Zn in place of Si at the grain boundaries of NiSi (MnP type), in which the boundary changes"], "method": "Plane-wave PAW r²SCAN, at a cutoff of 480 eV, with no spin–orbit coupling, zero-point energy or entropy. The periodic cell has 144 sites and one guest for every 0.68 nm² of the boundary, 8.3 Å from its images. Its size is fixed, and its second boundary, whose atoms are held, is 12.5 Å away. The learned potential PET-MAD proposed forms at the boundary from 42 starts. r²SCAN relaxed 5 of those forms, mostly the likeliest to be lowest. The perfect crystal, in a cell of 96 sites, was searched likewise. Throughout, the perfect crystal included, the guest replaces one Si atom. It may prefer another sort of site, which isn't compared here. A guest beside a vacancy wasn't tried, and a large one may lie lower there. Relaxations ran to 0.015 eV/Å, looser than the program's default, on 6 k-points with a Gaussian smearing of 0.25 eV. Each energy is a single point on 36 k-points, at a smearing of 0.15 eV, with a search for lower electronic states, extrapolated to no smearing. In those the program solves a few k-points and interpolates to the rest, which isn't its default, and the search's trials take a coarser mesh. The other cells' meshes are about as dense. The other methods are such single points on r²SCAN's lowest structures, scaled to their own volume of NiSi: PBEsol (360 eV, lengths × 0.9978) and RPBE (360 eV, lengths × 1.0162). Neighbours are an element's atoms up to 1.25 times as far as its nearest. A segregation energy is a form's energy less that of the guest's lowest form in the perfect crystal, so a negative one means that the boundary binds it. Whether the guest would dissolve or precipitate isn't tested.", "known_errors": "In our tests on 6 cases in conducting compounds, twice the area moved the lowest segregation energy by 0.03 eV on average (3% of the mean size, and at most 0.05 eV), and the change in the work of separation by 0.02 eV on average (2% of the mean size, and at most 0.03 eV). Harder searches on other potentials found a form over 0.05 eV lower, in the bulk or at the boundary, in 1 of 20 random cases, and on the faces in 1 of 20. The wider cells were of NiAl, RuAl and TiN, the searches were in those, ZrN and TaN, and neither had a silicide or an antisite.", "lab_check": "Too few measurements could be compared to pass or fail our segregation energies in conducting compounds. Against the only one, a loosely measured free energy in NiAl, r²SCAN bound the guest too strongly, by 438% of the measured size.", "clean_boundary": {"method": "r²SCAN", "crystal": "MnP type", "disorientation_deg": 66.63, "energy_J_m2": 0.647, "excess_volume_A": -0.05, "work_of_separation_J_m2": 3.24, "roomiest_hole_radius_A": 1.94, "roomiest_hole_radius_in_the_bulk_A": 1.93, "repeat_in_coincidence_cells": 1, "found_by": "A search of 999 trials on interatomic potentials, ranked by the learned PET-MAD, varied the grains' slide, the boundary's number of atoms and its repeat, at the crystal's composition. r²SCAN relaxed the lowest candidates, and this is the lowest of those that ended soundly, or the simplest that ties with it."}, "in_the_perfect_crystal": [{"form": "in place of Si", "r²SCAN": {"site_without_the_guest": {"neighbours": "6 Ni at a mean 2.34 Å and 4 Si at a mean 2.91 Å", "Voronoi_volume_A3": 12.3}, "guest_to_neighbours_A": {"Ni": [2.38, 2.41, 2.41, 2.44, 2.44, 2.49], "Si": [2.65, 2.65, 3.04, 3.08, 3.23, 3.24]}, "guest_Voronoi_volume_A3": 13.2, "largest_move_of_the_host_A": 0.14, "guest_Bader_charge_e": 0.34}}], "at_the_boundary": [{"form": "in place of Si, 0.4 Å from the plane (the tightest site)", "such_places_per_nm2": 5.88, "r²SCAN": {"site_without_the_guest": {"neighbours": "7 Ni at a mean 2.44 Å and 3 Si at a mean 2.59 Å", "Voronoi_volume_A3": 11.8}, "guest_to_neighbours_A": {"Ni": [2.4, 2.43, 2.44, 2.45, 2.51, 2.68, 2.71], "Si": [2.49, 2.57, 2.67]}, "guest_Voronoi_volume_A3": 12.6, "largest_move_of_the_host_A": 0.12, "guest_Bader_charge_e": 0.32, "segregation_energy_eV": -0.35}}, {"form": "in place of Si, 1.9 Å from the plane", "such_places_per_nm2": 5.88, "r²SCAN": {"site_without_the_guest": {"neighbours": "6 Ni at a mean 2.33 Å and 3 Si at a mean 2.80 Å", "Voronoi_volume_A3": 12.0}, "guest_to_neighbours_A": {"Ni": [2.37, 2.39, 2.4, 2.42, 2.46, 2.48], "Si": [2.6, 2.64, 3.04, 3.14, 3.17, 3.18, 3.24]}, "guest_Voronoi_volume_A3": 12.9, "largest_move_of_the_host_A": 0.16, "guest_Bader_charge_e": 0.32, "segregation_energy_eV": -0.06}}, {"form": "in place of Si, 2.2 Å from the plane (the roomiest site)", "such_places_per_nm2": 5.88, "r²SCAN": {"site_without_the_guest": {"neighbours": "6 Ni at a mean 2.36 Å and 4 Si at a mean 2.88 Å", "Voronoi_volume_A3": 12.5}, "guest_to_neighbours_A": {"Ni": [2.4, 2.41, 2.41, 2.46, 2.48, 2.53], "Si": [2.62, 2.69, 3.01, 3.04, 3.14, 3.23]}, "guest_Voronoi_volume_A3": 13.3, "largest_move_of_the_host_A": 0.15, "guest_Bader_charge_e": 0.32, "segregation_energy_eV": 0.02}}, {"form": "in place of Si, 3.3 Å from the plane", "such_places_per_nm2": 5.88, "r²SCAN": {"site_without_the_guest": {"neighbours": "6 Ni at a mean 2.34 Å and 4 Si at a mean 2.88 Å", "Voronoi_volume_A3": 12.2}, "guest_to_neighbours_A": {"Ni": [2.4, 2.4, 2.42, 2.42, 2.44, 2.51], "Si": [2.53, 2.71, 2.99, 3.05]}, "guest_Voronoi_volume_A3": 13.1, "largest_move_of_the_host_A": 0.17, "guest_Bader_charge_e": 0.34, "segregation_energy_eV": 0.02}}, {"form": "in place of Si, 1.0 Å from the plane", "such_places_per_nm2": 5.88, "r²SCAN": {"site_without_the_guest": {"neighbours": "5 Ni at a mean 2.30 Å and 3 Si at a mean 2.55 Å", "Voronoi_volume_A3": 12.1}, "guest_to_neighbours_A": {"Ni": [2.33, 2.36, 2.37, 2.4, 2.46], "Si": [2.44, 2.55, 2.57]}, "guest_Voronoi_volume_A3": 12.6, "largest_move_of_the_host_A": 0.11, "guest_Bader_charge_e": 0.27, "segregation_energy_eV": 0.04}}], "lowest_form": {"segregation_energy_eV": {"r²SCAN": -0.35, "PBEsol": -0.34, "RPBE": -0.32}, "agreement": "The methods agree on the sign. In r²SCAN, PBEsol and RPBE the boundary binds the guest. They span 0.03 eV, or 9% of the largest."}, "cohesion": {"method": "The cell is parted at a cut whose work is within 3% of the least that was found for the clean boundary, by 13 Å of vacuum, with a dipole correction, and relaxed. The change in the work of separation is the guest's energy on the faces less that in its lowest form at the boundary (Rice and Wang's measure), so a positive one strengthens it and a negative one embrittles it. This is ideal brittle parting, with no plasticity, and it matters only as far as the guest gathers there. r²SCAN relaxed 5 of the potential's forms on the faces.", "lab_check": "Too few measurements could be compared to pass or fail our changes to cohesion in conducting compounds. r²SCAN had the right sign for 0 of 2 guests that mechanical tests find to strengthen NiAl's boundaries, or for 2 of 2 with the guest left where the cut finds it. No other compound was checked.", "doubts": ["Some of these results are doubtful; see the notes after them."], "with_the_guest_in_its_lowest_form_on_or_just_under_either_face": {"form": "0.3 Å beyond the outermost plane of a face that ends in Ni and Si, with one Si site left empty on the other face", "r²SCAN": {"site_without_the_guest": {"neighbours": "4 Ni at a mean 2.40 Å and 2 Si at a mean 2.50 Å"}, "guest_to_neighbours_A": {"Ni": [2.35, 2.47, 2.57], "Si": [2.51, 2.64, 2.87]}, "largest_move_of_the_host_A": 0.3, "guest_Bader_charge_e": 0.32, "change_in_work_function_eV": -0.11, "segregation_energy_eV": -0.19}, "change_in_work_of_separation_eV_per_guest": {"r²SCAN": 0.15, "PBEsol": 0.0, "RPBE": -0.03}, "at_this_coverage": {"r²SCAN": {"J_m2": 0.04, "percent_of_the_clean_work": 1.1}}, "agreement": "In r²SCAN it raises the work of separation of the boundary. In PBEsol and RPBE the value is within 0.05 eV of zero. They span 0.18 eV, or 120% of the largest."}, "with_the_guest_left_where_that_cut_finds_it": "the same form", "notes_on_the_results": {"doubts": ["So its faces are metastable, and the value of a guest that disturbs them is unsure by up to about 0.3 eV."]}}, "structure": {"about": "The lowest form at the boundary, relaxed in r²SCAN, in Å, from the guest outwards. The boundary is normal to z.", "cell": [[5.569, 6.108, 0.0], [-5.569, 6.108, 0.0], [0.0, 0.0, 25.082]], "atoms": "Zn 0.00 0.00 0.00; Ni 1.59 -1.58 -0.85; Ni -0.66 -2.30 0.47; Ni 2.22 0.90 0.45; Ni -1.38 1.80 -0.93; Si -1.96 -0.64 1.39; Ni -0.63 -0.41 -2.40; Si 0.79 2.40 -0.50; Si 0.91 0.93 2.33; Ni 1.48 -1.35 1.78; Ni -1.29 1.59 1.78; Si -1.84 -2.12 -1.48; Si 2.71 0.24 -1.78; Si -0.04 1.81 -2.81; Ni -0.61 -0.50 3.26; Si -2.82 0.26 -1.81; Ni -3.40 0.84 0.44; Si 0.92 -1.82 -3.18; Si 0.82 -3.70 -0.52; Si -0.03 -2.79 2.68; Si 3.61 -0.61 1.40; Ni -0.62 3.92 0.44; Ni 1.50 0.40 -3.76; Ni 2.18 2.55 -2.40; Si -2.78 -3.03 0.85; Si -2.77 3.07 0.84; Si -0.05 3.32 2.69; Ni -4.03 -1.52 -0.86; Si -1.87 1.23 4.07; Si -1.87 3.99 -1.51; Si -1.91 -0.33 -4.25; Ni 2.18 2.64 3.18; Ni -4.11 -1.34 1.77; Ni -1.32 -4.42 -0.91; Ni -1.29 -2.59 -3.73; Si 2.75 -1.24 3.71; Si -2.82 -1.24 3.70; Ni 2.16 -3.56 -2.44; Ni 1.50 0.48 4.59; Ni -1.24 -4.55 1.76; Si -0.04 -4.30 -2.84; Ni 2.19 -3.47 3.19; Ni -1.28 3.53 -3.73; Si -4.65 0.92 2.36; Ni -0.60 1.37 -5.09; Si 0.92 4.28 -3.19; Ni -1.29 -2.64 4.63; Ni 4.98 -0.42 -2.32; Si -5.54 0.00 0.01; Ni -4.08 0.40 -3.77; Si -0.02 -0.93 5.51; Si 3.67 -0.32 -4.22; Si 3.70 1.24 4.07; Si 2.76 2.11 -4.64; Si -2.80 2.11 -4.65; Si 0.90 2.73 5.09; Ni 2.18 -1.75 -5.15; Ni -1.29 3.46 4.64; Ni 4.96 -0.49 3.30; Si 0.92 -0.03 -6.03; Si -0.02 -2.46 -5.64; Ni -4.07 0.48 4.61; Si 0.90 -3.37 5.10; Ni -0.60 1.32 6.02; Ni -3.40 -1.75 -5.16; Ni 2.18 -1.67 5.97; Ni -1.28 -0.74 -6.53; Si -0.02 3.64 -5.64; Ni -0.61 -4.73 -5.10; Ni -3.38 -1.67 5.97; Si 2.77 0.60 6.51; Ni 1.50 2.24 -6.57; Si -2.80 0.60 6.51; Si -1.87 1.52 -7.01; Si -0.01 5.17 5.52; Ni -1.28 -0.80 7.44; Si -4.66 -0.02 -6.03; Ni -0.60 -4.79 6.02; Ni 1.50 -3.86 -6.57; Si -1.87 3.04 6.90; Si -1.87 -3.07 6.90; Ni 4.28 -0.74 -6.52; Ni 1.51 2.32 7.39; Si 3.69 1.52 -7.01; Si 0.91 -1.53 7.88; Ni 2.18 0.10 -7.94; Si 2.78 -2.16 -7.45; Si -2.79 -2.16 -7.45; Si 0.00 0.90 8.32; Ni -0.60 -2.88 -7.91; Ni 1.51 -3.79 7.39; Si -0.01 -0.66 -8.47; Ni -0.60 3.22 -7.91; Ni 4.29 -0.80 7.44; Ni -3.39 0.10 -7.94; Ni 2.18 0.18 8.77; Si 0.94 1.82 -8.83; Si 0.92 4.58 7.88; Ni -0.60 -2.95 8.81; Ni -0.60 3.16 8.81; Ni -1.27 1.08 -9.24; Ni -3.38 0.18 8.78; Ni 1.49 -2.06 -9.37; Si 0.00 -5.21 8.32; Si 0.93 -4.29 -8.83; Si -1.85 -1.23 9.70; Si 2.77 2.40 9.34; Si -2.79 2.40 9.34; Si -0.02 5.45 -8.47; Ni 4.30 1.08 -9.24; Ni 1.49 4.05 -9.37; Ni -1.29 0.99 10.24; Si -1.84 -2.74 -9.87; Ni 1.51 -1.98 10.11; Si 3.72 -1.23 9.70; Si -2.78 -0.35 -10.17; Si 2.79 -0.35 -10.17; Si -1.84 3.37 -9.87; Si 0.95 0.31 10.74; Ni -0.62 -0.99 -10.80; Ni 1.51 4.13 10.11; Ni 4.28 0.99 10.24; Ni 2.23 1.91 -10.77; Si 0.08 1.19 -11.13; Si 0.01 2.70 11.04; Ni -3.34 1.91 -10.77; Si 0.01 -3.41 11.04; Si -4.62 0.31 10.74; Ni -0.56 -1.15 11.64; Ni -0.62 5.12 -10.80; Si 0.88 -2.51 -11.69; Ni 2.17 2.06 11.67; Si 0.08 -4.92 -11.13; Ni 1.53 -0.29 -12.10; Si 0.88 3.60 -11.69; Ni -3.40 2.06 11.67; Si -2.71 -1.87 12.00; Si 2.86 -1.87 12.00; Ni -1.26 2.76 -12.11; Ni -1.26 -3.34 -12.11; Ni -0.56 4.96 11.64; Si -1.91 0.54 -12.52; Ni -4.04 -0.29 -12.10; Si 3.66 0.54 -12.52"}, "run_times": ["relaxations with the learned potential PET-MAD, which propose the guest's sites, 3 runs (96 to 144 atoms): 50 to 253 s each on 16 vCPUs (AMD EPYC, Intel Xeon).", "r²SCAN relaxation, 18 runs (96 to 144 atoms): 90 to 712 s each on 8 vCPUs (AMD EPYC).", "r²SCAN single point, with a search for lower electronic states, in the DFT code, 2 runs (96 atoms): 336 to 406 s each on 8 vCPUs (AMD EPYC).", "PBEsol stresses of the perfect crystal, for its lattice, in the DFT code (8 atoms): 54 s on 16 vCPUs (AMD EPYC).", "PBEsol single point, with a search for lower electronic states, in the DFT code, 2 runs (96 atoms): 165 to 220 s each on 8 vCPUs (AMD EPYC).", "RPBE stresses of the perfect crystal, for its lattice, in the DFT code (8 atoms): 49 s on 16 vCPUs (AMD EPYC).", "RPBE single point, with a search for lower electronic states, in the DFT code, 2 runs (96 atoms): 156 to 245 s each on 8 vCPUs (AMD EPYC).", "r²SCAN single point, with a search for lower electronic states, in the DFT code, 4 runs (144 atoms): 35 to 80 s each on one H200.", "r²SCAN single point, with a search for lower electronic states, in the DFT code, 5 runs (144 atoms): 513 to 796 s each on 16 vCPUs (AMD EPYC).", "PBEsol single point, with a search for lower electronic states, in the DFT code, 3 runs (144 atoms): 20 to 26 s each on one H200.", "PBEsol single point, with a search for lower electronic states, in the DFT code (144 atoms): 23 s on one H100.", "RPBE single point, with a search for lower electronic states, in the DFT code, 3 runs (144 atoms): 17 to 24 s each on one H200.", "RPBE single point, with a search for lower electronic states, in the DFT code (144 atoms): 23 s on one H100."]}